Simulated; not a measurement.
{"material": "amorphous SiO₂/largely crystalline HfO₂ with an oxide layer of 75% Nd and 25% Sr", "family": "dipole layers between amorphous silica and largely crystalline hafnia", "design": {"dopant": "Nd", "codopant": "Sr", "share": 25}, "added_cations_1e14_per_cm2": {"Nd": 5.44, "Sr": 1.81}, "method": "Learned potentials made this structure. NEP89 quenched the two films, and PET-MAD relaxed them, and then, with every mass set to 25 u, melted the middle of the stack at 5000 K, held it at 3200 K for 4.5 ps, cooled it to 1400 K in 9 ps and then to 100 K, and relaxed it. r²SCAN in our DFT code at 500 eV (PAW, Γ point, dipole correction) then relaxed it for up to 12 steps, towards 0.12 eV/Å. Atoms tagged 0 stayed where the potentials put them, and those tagged 2 moved as one body. The undoped stacks' and crystalline oxides' values were calculated beforehand in our DFT code, with the same PAW files. A threshold shift is the vacuum step of a blank, which is the same stack with a layer of HfO₂, less this stack's. The learned potential is poor for open 4f shells, so it melted La in place of Nd, and only the DFT relaxation tells the two apart. There Nd is trivalent, with its 4f electrons held in the core, so their levels are left out of the gap.", "check_against_measurements": "This method missed its check: for six elements, differences between mean shifts were 0.32 V off, where 0.25 was allowed and predicting no change gives 0.44. That supports a large change's direction, and not its size. The other quantities are unchecked. No measured shift was compared for Nd. Measured with Sr alone, in other stacks: the most negative of five caps of unknown dose (Kirsch et al., Applied Physics Letters, 2008), whose shifts were 0.25 to 0.6 V in size (Sivasubramani et al., VLSI Symposium 2007).", "limits": "There is no silicon channel, gate metal or fixed charge, and the layer was put at the interface by hand. The potentials have no explicit long-range electrostatics. PET-MAD's energies favour large dipoles more than r²SCAN's do, so it probably exaggerates differences between layers. The slab's free faces can set its gap. The melt's height is fixed by an assumed volume for each oxide, which the added thickness mostly repeats.", "note": "This is one small glass. Its step scatters from glass to glass by 0.6 to 1.2 V, depending on the layer, so only the mean of many is a prediction. A state's shares are as our DFT code divides it among the atoms, and another division would give other shares.", "caution": "Some of these results are doubtful; see the notes after them.", "zero_of_the_shifts": "The blank only adds HfO₂ to HfO₂, which should shift nothing, yet its vacuum step lies 0.26 ± 0.05 V from that of the stack with no layer, for an unknown cause. So the zero of these shifts is unsure by about that much, and those from the blank were mostly more negative than the measured ones.", "threshold_shift_of_all_cells_V": {"mean": -0.916, "standard_error": 0.079, "cells": 127, "mean_from_the_stack_with_no_layer": -0.652}, "r2SCAN": {"vacuum_step_hafnia_less_silica_eV": -0.88, "slab_gap_eV": 4.13, "highest_filled_state_shares": {"Si": 0.0, "O": 0.95, "Hf": 0.03, "Nd": 0.01, "Sr": 0.01}, "lowest_empty_state_shares": {"Si": 0.0, "O": 0.41, "Hf": 0.59, "Nd": 0.0, "Sr": 0.0}, "threshold_shift_V": -0.953, "largest_force_left_eV_per_angstrom": 0.052, "dopants": {"Nd": {"effective_coordination_number": 5.88, "oxygen_bond_angstrom": 2.421, "share_of_its_oxygens_on_Si": 0.62, "share_of_its_oxygens_on_Hf": 0.59}, "Sr": {"effective_coordination_number": 5.78, "oxygen_bond_angstrom": 2.584, "share_of_its_oxygens_on_Si": 0.3, "share_of_its_oxygens_on_Hf": 0.8}}, "Si_O_Si_bridges": 38, "oxygens_on_one_Si": 20, "O_O_bonds": 0}, "structure_from_the_learned_potentials": {"cell_angstrom": [10.5, 10.5, 30.0], "elements": "Si O O O O Si O Si O O O O O O O O Si O O O O Si Si O Si Si Si Si O O O O O O O O O Si O O O Si Si O O O Si O Si Si Si Si O O Si O O O O O O O Si Si O O Si Si O Si O O Hf O O O Hf O O Hf O Hf Hf Hf O O O Hf Hf Hf O O O O O O O O O O O Hf O Hf Hf O O O Hf Hf O Hf O Hf O O O O O Hf Hf O O O O O Hf O O O O Hf Hf O Hf O O O O O O O Hf Hf O Nd Nd O O Nd O O O O Nd O Nd O O Sr Nd Sr O", "tags": "1111100110011010000000000111011101111111110010011001101101101011000000012121111111212112121212121221222211211111112122222122211122122111222212221111111111111111111", "positions_angstrom": [[9.558, 7.437, 17.431], [1.64, 5.486, 15.31], [2.546, 3.493, 16.763], [8.036, 10.184, 17.526], [2.274, 1.476, 12.11], [8.188, 0.898, 7.119], [1.486, 5.811, 5.47], [2.6, 0.039, 11.464], [6.65, 2.655, 13.744], [5.612, 6.841, 7.466], [10.018, 4.666, 8.729], [8.122, 3.232, 10.517], [4.178, 2.783, 13.226], [2.063, 1.444, 8.09], [8.804, 9.216, 10.672], [3.98, 1.221, 6.141], [5.26, 0.381, 6.712], [0.76, 6.857, 7.785], [5.217, 0.581, 8.313], [10.128, 4.132, 6.223], [8.543, 2.496, 7.446], [6.962, 6.324, 8.265], [1.515, 7.2, 6.379], [6.756, 0.891, 6.307], [4.861, 9.972, 9.421], [0.913, 4.894, 11.599], [9.528, 2.404, 10.832], [4.916, 6.458, 14.468], [9.312, 0.175, 6.145], [9.457, 8.066, 15.934], [4.996, 10.207, 13.966], [1.336, 5.614, 10.164], [3.102, 7.544, 6.593], [0.358, 5.98, 12.644], [2.688, 9.281, 12.421], [4.106, 0.049, 10.719], [6.256, 9.374, 10.053], [5.526, 3.676, 13.214], [1.563, 10.338, 10.25], [10.326, 1.708, 9.55], [6.686, 5.465, 9.633], [1.547, 3.905, 15.526], [1.259, 4.335, 6.183], [4.125, 8.691, 8.728], [8.037, 5.592, 11.952], [7.865, 5.227, 7.4], [2.407, 1.551, 6.46], [5.284, 4.862, 14.315], [7.605, 0.973, 16.663], [0.943, 5.465, 8.606], [9.067, 4.085, 7.478], [7.788, 9.159, 9.431], [6.276, 7.303, 14.084], [0.387, 9.993, 8.009], [8.97, 9.996, 12.129], [7.427, 9.999, 12.735], [1.448, 0.438, 5.764], [9.288, 1.108, 11.829], [2.332, 4.215, 12.073], [7.754, 7.709, 8.698], [5.881, 4.152, 11.713], [8.077, 10.421, 8.464], [7.263, 4.62, 10.947], [2.61, 2.856, 12.888], [0.643, 8.482, 5.826], [5.111, 9.277, 6.388], [0.287, 9.986, 6.386], [4.492, 8.036, 7.271], [2.027, 2.975, 5.726], [0.948, 0.635, 9.01], [1.867, 4.512, 7.686], [4.418, 6.834, 15.966], [8.62, 9.694, 22.992], [0.15, 3.328, 16.259], [4.739, 9.687, 24.478], [8.759, 2.884, 20.929], [0.179, 8.329, 20.391], [7.581, 0.877, 19.729], [5.737, 8.422, 18.515], [6.641, 0.736, 14.141], [7.992, 5.447, 15.763], [4.577, 8.023, 20.264], [0.785, 0.932, 24.089], [5.797, 1.132, 20.605], [7.505, 0.945, 22.708], [8.898, 5.866, 20.886], [10.209, 5.976, 17.358], [6.037, 0.94, 24.102], [7.432, 9.302, 19.23], [3.377, 6.178, 22.997], [6.086, 9.53, 20.735], [1.93, 9.68, 24.516], [5.947, 6.007, 20.226], [4.739, 6.182, 24.479], [7.773, 2.509, 17.07], [1.932, 6.177, 24.516], [2.292, 1.094, 18.151], [7.185, 6.194, 24.53], [1.934, 2.679, 24.515], [0.878, 6.481, 20.188], [4.789, 4.437, 22.514], [0.788, 7.93, 24.093], [4.786, 0.935, 22.517], [0.786, 4.43, 24.092], [2.602, 0.852, 20.113], [3.506, 6.272, 20.924], [4.742, 2.689, 24.471], [4.435, 4.9, 18.304], [1.113, 2.748, 18.182], [0.257, 4.624, 20.511], [3.518, 2.555, 20.912], [9.669, 1.111, 20.194], [5.916, 3.195, 20.251], [7.407, 4.618, 20.316], [10.032, 0.944, 22.505], [0.911, 2.282, 20.31], [10.037, 7.939, 22.509], [4.79, 7.93, 22.52], [9.99, 9.694, 24.463], [6.036, 4.44, 24.104], [8.623, 6.193, 22.997], [1.837, 9.015, 15.761], [7.508, 7.942, 22.712], [7.185, 2.691, 24.524], [7.182, 9.691, 24.521], [8.956, 9.457, 20.689], [4.176, 4.507, 20.241], [4.608, 0.859, 19.114], [2.259, 0.93, 22.701], [9.991, 6.188, 24.47], [9.996, 3.947, 18.828], [8.621, 2.694, 22.993], [3.375, 9.681, 22.999], [10.139, 1.239, 18.256], [8.914, 4.245, 17.014], [3.445, 9.654, 20.922], [10.034, 4.442, 22.508], [2.263, 7.929, 22.708], [7.507, 4.447, 22.713], [2.259, 4.43, 22.702], [0.909, 10.157, 20.383], [9.993, 2.69, 24.465], [6.038, 7.937, 24.106], [3.375, 2.682, 22.994], [9.91, 9.126, 13.1], [8.606, 6.704, 13.838], [6.205, 6.371, 17.492], [7.508, 4.707, 18.382], [8.204, 7.538, 18.338], [5.159, 8.691, 12.43], [6.024, 0.802, 16.198], [10.478, 3.549, 11.468], [8.389, 0.664, 15.243], [2.084, 4.305, 19.377], [1.624, 7.677, 13.88], [0.057, 8.442, 18.315], [0.001, 10.166, 16.337], [3.254, 7.958, 18.734], [1.759, 2.901, 14.265], [4.001, 9.512, 16.896], [2.267, 6.197, 17.769], [4.886, 2.696, 17.38], [3.829, 6.952, 13.376]]}, "structure_after_r2SCAN": {"cell_angstrom": [10.5, 10.5, 30.0], "elements": "Si O O O O Si O Si O O O O O O O O Si O O O O Si Si O Si Si Si Si O O O O O O O O O Si O O O Si Si O O O Si O Si Si Si Si O O Si O O O O O O O Si Si O O Si Si O Si O O Hf O O O Hf O O Hf O Hf Hf Hf O O O Hf Hf Hf O O O O O O O O O O O Hf O Hf Hf O O O Hf Hf O Hf O Hf O O O O O Hf Hf O O O O O Hf O O O O Hf Hf O Hf O O O O O O O Hf Hf O Nd Nd O O Nd O O O O Nd O Nd O O Sr Nd Sr O", "tags": "1111100110011010000000000111011101111111110010011001101101101011000000012121111111212112121212121221222211211111112122222122211122122111222212221111111111111111111", "positions_angstrom": [[10.31, 7.478, 17.204], [2.279, 5.63, 15.188], [3.219, 3.66, 16.571], [8.827, 10.229, 17.307], [2.376, 1.494, 12.064], [8.188, 0.898, 7.119], [1.486, 5.811, 5.47], [2.651, 0.035, 11.449], [6.874, 2.693, 13.767], [5.612, 6.841, 7.466], [10.018, 4.666, 8.729], [8.257, 3.244, 10.508], [4.477, 2.743, 12.918], [2.063, 1.444, 8.09], [8.883, 9.221, 10.586], [3.98, 1.221, 6.141], [5.26, 0.381, 6.712], [0.76, 6.857, 7.785], [5.217, 0.581, 8.313], [10.128, 4.132, 6.223], [8.543, 2.496, 7.446], [6.962, 6.324, 8.265], [1.515, 7.2, 6.379], [6.756, 0.891, 6.307], [4.861, 9.972, 9.421], [1.064, 4.886, 11.589], [9.645, 2.42, 10.85], [5.272, 6.486, 14.403], [9.312, 0.175, 6.145], [10.265, 8.066, 15.675], [5.363, 10.261, 14.192], [1.348, 5.646, 10.149], [3.102, 7.544, 6.593], [0.612, 5.94, 12.72], [2.83, 9.31, 12.44], [4.156, 0.064, 10.726], [6.264, 9.366, 10.066], [5.763, 3.69, 13.166], [1.595, 10.335, 10.247], [10.367, 1.731, 9.531], [6.752, 5.464, 9.623], [2.159, 4.052, 15.392], [1.259, 4.335, 6.183], [4.125, 8.691, 8.728], [8.391, 5.687, 11.743], [7.865, 5.227, 7.4], [2.407, 1.551, 6.46], [5.436, 4.85, 14.267], [8.319, 1.033, 16.495], [0.943, 5.465, 8.606], [9.067, 4.085, 7.478], [7.792, 9.156, 9.42], [6.612, 7.262, 13.846], [0.387, 9.993, 8.009], [9.104, 9.966, 12.039], [7.568, 9.991, 12.66], [1.448, 0.438, 5.764], [9.426, 1.092, 11.817], [2.539, 4.208, 11.867], [7.754, 7.709, 8.698], [6.167, 4.281, 11.744], [8.077, 10.421, 8.464], [7.49, 4.695, 10.896], [2.895, 2.883, 12.703], [0.643, 8.482, 5.826], [5.111, 9.277, 6.388], [0.287, 9.986, 6.386], [4.492, 8.036, 7.271], [2.027, 2.975, 5.726], [0.948, 0.635, 9.01], [1.867, 4.512, 7.686], [5.007, 6.874, 15.958], [9.472, 9.761, 22.812], [0.819, 3.428, 16.15], [5.591, 9.754, 24.298], [9.571, 2.92, 20.76], [1.013, 8.4, 20.173], [8.413, 0.906, 19.501], [6.498, 8.469, 18.333], [7.038, 0.778, 14.136], [8.594, 5.597, 15.639], [5.35, 8.098, 20.073], [1.637, 0.999, 23.909], [6.675, 1.169, 20.443], [8.357, 1.012, 22.529], [9.707, 5.925, 20.705], [10.974, 6.026, 17.203], [6.888, 1.007, 23.922], [8.229, 9.32, 19.021], [4.229, 6.245, 22.818], [6.926, 9.572, 20.547], [2.782, 9.747, 24.336], [6.753, 6.048, 20.024], [5.591, 6.248, 24.3], [8.635, 2.551, 16.837], [2.784, 6.244, 24.337], [3.177, 1.297, 17.983], [8.036, 6.26, 24.35], [2.786, 2.746, 24.336], [1.666, 6.55, 19.931], [5.641, 4.504, 22.335], [1.639, 7.998, 23.913], [5.637, 1.002, 22.337], [1.638, 4.497, 23.912], [3.428, 0.952, 19.95], [4.322, 6.33, 20.75], [5.594, 2.756, 24.292], [5.198, 4.93, 18.142], [1.845, 2.83, 18.01], [1.045, 4.69, 20.316], [4.297, 2.66, 20.74], [10.482, 1.143, 20.018], [6.74, 3.244, 20.164], [8.221, 4.658, 20.137], [10.884, 1.011, 22.325], [1.69, 2.35, 20.116], [10.888, 8.006, 22.33], [5.641, 7.997, 22.34], [10.841, 9.761, 24.283], [6.888, 4.507, 23.924], [9.474, 6.26, 22.818], [2.43, 9.154, 15.614], [8.359, 8.009, 22.532], [8.037, 2.758, 24.344], [8.034, 9.758, 24.342], [9.779, 9.494, 20.486], [5.005, 4.572, 20.086], [5.423, 0.92, 19.013], [3.11, 0.997, 22.521], [10.843, 6.255, 24.291], [10.711, 4.006, 18.677], [9.472, 2.761, 22.814], [4.227, 9.748, 22.819], [10.977, 1.241, 18.076], [9.602, 4.368, 16.848], [4.267, 9.735, 20.753], [10.886, 4.509, 22.329], [3.115, 7.996, 22.528], [8.359, 4.514, 22.534], [3.111, 4.496, 22.523], [1.74, 10.23, 20.166], [10.845, 2.757, 24.285], [6.89, 8.004, 23.927], [4.227, 2.749, 22.814], [10.039, 9.022, 12.938], [8.949, 6.806, 13.622], [6.897, 6.394, 17.373], [8.204, 4.722, 18.203], [8.918, 7.564, 18.052], [5.309, 8.863, 12.518], [6.702, 0.869, 16.212], [10.616, 3.543, 11.497], [8.924, 0.68, 14.995], [2.843, 4.37, 19.182], [1.909, 7.689, 13.943], [0.734, 8.542, 18.107], [0.596, 10.243, 16.212], [3.974, 8.012, 18.604], [2.217, 3.025, 14.15], [4.63, 9.527, 16.694], [3.053, 6.191, 17.636], [5.385, 2.676, 17.224], [4.117, 7.092, 13.435]]}, "notes_on_the_results": {"known_limit": "Where our DFT code holds a lanthanide's 4f shell in the core, it uses pslibrary's PAW files with an added f projector. That projector was set by agreement with VASP, so a repeat in VASP isn't wholly independent. "}, "run_times": ["melt and quench of 2 cells with the learned potential PET-MAD, 64 runs (163 atoms): 2,033 to 6,012 s each on 4 vCPUs (AMD EPYC, Intel Xeon).", "r²SCAN relaxation in our DFT code, 127 runs (163 atoms): 137 to 803 s each on 16 vCPUs (AMD EPYC, Intel Xeon).", "HSE06 single point in our DFT code, 4 runs (163 atoms): 498 to 912 s each on 16 vCPUs (AMD EPYC, Intel Xeon)."]}